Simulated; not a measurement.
{"formula": "CdZnS2", "space_group": "Cm", "property": "piezoelectric response", "method": {"name": "r²SCAN, from the Berry phases and stresses of strained cells, the Born charges and the vibrations at Γ, at 0 K", "program": "dft", "known_error": "In our tests of r²SCAN on three crystals like wurtzite, d₃₃ was 2 to 20% from the measured one, and a soft crystal's coefficients, or those whose electrons' and atoms' parts largely cancel, can be much further off."}, "notes": ["The coefficients are the independent ones of one domain, in Voigt's notation, with x along a and y in the plane of a and b. e is for a held strain, and d for a free crystal. Both change sign in the inverted crystal.", "The remaining notes are on the crystal's structure and ground state.", "The gap in r²SCAN is typically 20 to 30% too narrow, by our tests."], "values": {"largest_longitudinal_e_C_per_m2": 0.3, "largest_longitudinal_d_pC_per_N": 4.1, "largest_shear_d_pC_per_N": 7.5, "size_of_hydrostatic_d_pC_per_N": 0.3, "largest_longitudinal_g_mV_m_per_N": 51.1, "largest_thickness_coupling_k2_percent": 0.9, "largest_shear_thickness_coupling_k2_percent": 2.3, "largest_clamped_film_e31f_C_per_m2": 0.27, "largest_harvesting_figure_GPa": 0.91, "e_C_per_m2": {"e11": 0.28, "e12": -0.08, "e13": -0.16, "e15": 0.1, "e24": -0.23, "e26": -0.1, "e31": 0.07, "e32": -0.19, "e33": 0.1, "e35": -0.15}, "d_pC_per_N": {"d11": 3.9, "d12": -1.1, "d13": -2.5, "d15": 2.5, "d24": -7.2, "d26": -2.2, "d31": 1.0, "d32": -2.5, "d33": 1.3, "d35": -4.5}, "elastic_constants_GPa": {"C11": 115, "C12": 40.5, "C13": 51.8, "C22": 106, "C23": 55.1, "C33": 104, "C44": 30.2, "C55": 26.3, "C66": 17.8, "C15": 3.1, "C25": 7.9, "C35": -11.7, "C46": 8.1}}, "structure": {"cell": {"a": 13.169, "b": 3.954, "c": 6.942, "beta": 99.64}, "sites": [["Cd", "2a", 0, 0, 0], ["Cd", "2a", 0.2431, 0, 0.7322], ["Zn", "2a", 0.4918, 0, 0.4828], ["Zn", "2a", 0.7483, 0, 0.245], ["S", "2a", 0.1955, 0, 0.0718], ["S", "2a", 0.4381, 0, 0.7856], ["S", "2a", 0.6717, 0, 0.5258], ["S", "2a", 0.9286, 0, 0.3181]], "relaxed_in": "r²SCAN", "starting_structure": "a calculated one from the Alexandria database"}, "ground_state": {"method": "r²SCAN", "program": "dft", "energy_above_hull_meV_per_atom": 14, "magnetic_order": "none"}, "notes_on_the_results": {"notes": ["The longitudinal e is largest in size along (x, y, z) = (0.99, 0.00, 0.15), at +0.30 C/m². Of that, −0.73 comes from the electrons with the atoms held, and +1.03 from the atoms' shifts, to which the vibration at 247 cm⁻¹ (74% S, 14% Zn and 12% Cd, by kinetic energy) gives +0.89.", "A plate's most nearly longitudinal thickness vibration has a coupling k² of up to 0.9%, with the plate's normal along (x, y, z) = (0.99, 0.00, 0.14). Along it, the static permittivity with the cell held is 8.9, and the stiffness against stretching is 116 GPa. A shear thickness vibration's k² is up to 2.3%, with the normal along b. Its motion is along (x, y, z) = (0.44, 0.00, 0.90), with an e of 0.25 C/m² in size and a stiffness at zero field of 34.2 GPa. The static permittivity along that normal is 9.1.", "In a film that its substrate holds in the plane, the transverse coefficient e₃₁,f, which is the charge on its faces for a stretch in the plane, is up to 0.27 C/m² in size, with the film's normal along (x, y, z) = (−0.49, 0.00, 0.87). With that normal, e₃₁,f is −0.27 C/m² for a stretch along (x, y, z) = (0.87, 0.00, 0.49), against −0.23 for one across that. Of the −0.27, +0.65 comes from the electrons with the atoms held, and −0.92 from the atoms' shifts. The harvesting figure e₃₁,f²/ε is up to 0.91 GPa, with the normal along (x, y, z) = (0.99, 0.00, 0.17), where the film's relative permittivity is 9.0.", "In size, the largest longitudinal d is 4.1 pC/N, along (x, y, z) = (0.99, 0.00, 0.13). The largest voltage coefficient g of a plate with electrodes on its faces, which is d over the free crystal's permittivity, both along its normal, is 51.1 mV m/N, along (x, y, z) = (0.99, 0.00, 0.13). The largest shear coefficient of any cut is 7.5 pC/N in size, with the field along b, and the shear in a plane that contains the field. The hydrostatic coefficient, which is the polarisation that an equal pressure on all sides gives, is 0.3 pC/N in size.", "The remaining notes are on the crystal's structure and ground state.", "Another structure of this formula, one built by analogy in space group I-42d, lies 6 meV per atom below the crystal."]}, "run_times": {"this_property": ["r²SCAN DFPT Γ-point phonons, permittivity and Born charges with their ground state (8 atoms, 80 k-points, further k-points of its own for the field's response): 95 s on 16 vCPUs (Intel Xeon).", "r²SCAN single point with Berry-phase polarisation, 5 runs (8 atoms, 405 k-points): 43 to 56 s each on 4 vCPUs (Intel Xeon), summing to 4.4 min.", "r²SCAN single point with Berry-phase polarisation, 4 runs (8 atoms, 405 k-points): 25 to 37 s each on 16 vCPUs (Intel Xeon), summing to 2.1 min.", "Together these used 77 vCPU-minutes."]}}